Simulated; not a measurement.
{"formula": "InTaS2", "space_group": "P6_3/mmc", "property": "electron–phonon coupling and superconductivity", "method": {"name": "An attempt at harmonic phonons and their coupling to the electrons by linear response in PBEsol, with spin–orbit coupling", "program": "dft", "known_error": "In our tests on 11 heavy superconductors it gave 0.4 to 3.4 times the measured transition temperatures, and typically 0.8 times."}, "notes": ["The second relaxation and the linear response have no dispersion forces.", "The second relaxation has no spin–orbit coupling.", "It's in PBEsol since we don't run r²SCAN's linear response with spin–orbit coupling."], "structure": {"cell": {"a": 3.32, "c": 16.821}, "sites": [["In", "2a", 0, 0, 0], ["Ta", "2b", 0, 0, 0.25], ["S", "4f", "1/3", "2/3", 0.1572]], "relaxed_in": "r²SCAN+rVV10", "starting_structure": "a calculated one from the Materials Project"}, "values": {"electron_phonon_coupling_lambda": null, "superconducting_temperature_K": null}, "ground_state": {"method": "r²SCAN+rVV10", "program": "dft", "energy_above_hull_meV_per_atom": 41, "magnetic_order": "none"}, "notes_on_the_results": {"notes": ["No value is given. In PBEsol it has an imaginary harmonic phonon, of 2.1i meV at Γ. The crystal may distort, or be held by its atoms' own motion, or the functional may be wrong. A mode this small can also come from too few k-points. Over the two modes of that frequency, In has 61% of the atoms' mean square displacement, S 25% and Ta 14%. That displacement is 100% in the plane of a and b. Of the mean square motion between In and its nearest neighbours (S and In), 18% is along the bonds and the rest across them. The interpolated phonons have a larger imaginary one, of 2.9i meV, which may be a real instability or the interpolation's fault. For the linear response, the crystal was first relaxed again in PBEsol, where its volume is 3.0% smaller.", "The remaining notes are on the crystal's structure and ground state.", "The crystal lies 41 meV per atom above another structure of this formula, one from the Materials Project in space group P-6m2."]}, "run_times": {"this_property": ["PBEsol single point (8 atoms, 98 k-points): 5 s on 4 vCPUs (AMD EPYC).", "PBEsol relaxation, 2 runs (8 atoms, 6 steps): 13 s (363 k-points) and 19 s (675 k-points) on 4 vCPUs (AMD EPYC).", "PBEsol+SOC DFPT electron–phonon coupling with its ground state, Boltzmann resistivity and Eliashberg equations, completed despite an imaginary phonon (8 atoms, 432 k-points, 16-point q-mesh, 3,456-point fine k- and q-mesh): 33 min on 60 vCPUs (Intel Xeon).", "Together these used 33 vCPU-hours."]}}